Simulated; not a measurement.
{"title": "H₂O breaking the last Si–Si back bond of (*Si)SiCl₃, on Si(111), with one H on each top Si atom", "sort": "cleavage of the last back bond", "process": "chemical etching, by neutral molecules or atoms in a vacuum, with no ions, light or solvent", "equation": "(*Si)SiCl₃ + H₂O(g) → *SiH + SiCl₃(OH)(g)", "notation": "A star marks an atom that is bound to the rest of the solid, a dot a dangling bond, and (g) one molecule or atom in the gas.", "surface": "Si(111), with one H on each top Si atom. In place of one H, a further Si atom with Cl, Cl and Cl was bound to the surface.", "molecules": ["H₂O, water"], "series": [{"series": "A molecule breaks one of a surface atom's bonds (the proton's relay: none; the surface: Si(111), with one H on each top Si atom; the site: 1; the bond: to *Si (a back bond); the atom's end groups: Cl₃; the atom's bonds to the solid: 1; the added atom: Si)", "what_changes": "the etchant", "here": "H₂O"}, {"series": "A molecule breaks one of a surface atom's bonds (the etchant: H₂O; the proton's relay: none; the surface: Si(111), with one H on each top Si atom; the site: 1; the bond: to *Si (a back bond); the atom's bonds to the solid: 1; the added atom: Si)", "what_changes": "the atom's end groups", "here": "Cl₃"}], "method": {"slab": "The slab was cut from the bulk crystal, with 3 bilayers and an H-capped back. The lowest bilayer and its H are held. For this record DFT relaxed all but the 27 held atoms of the slab's 75 (Si₅₅H₁₇Cl₃), in a periodic cell of 11.53 by 11.53 Å at 120° (1.15 nm²) that is 27.5 Å high. The cell's sides and the held atoms' places were set beforehand, with our DFT code, another plane-wave PAW code.", "dft": "Plane-wave PAW DFT in VASP 6.6.1, with a cutoff of 500 eV, a 2×2 mesh of k-points shifted from Γ by 0.5 and 0.5 of a step, Gaussian smearing of 0.01 eV and a dipole correction. Each gas is one molecule in a box, at the same cutoff. The PAW datasets are VASP's Cl_h, H_GW, O_GW_new and Si, whose projectors are applied in real space on slabs. Structures were converged on r²SCAN+rVV10's own forces, to 0.03 eV/Å unless a doubt says otherwise, by our optimiser, in which a learned potential only chooses the next point. Each energy is then a single point from a fresh start, with its total moment held at a whole number. Where a closed shell on a slab had orbitals that polarise easily, or a narrow gap, a start with opposed moments was tried too, and a triplet if that won, if the gap was narrow or, in r²SCAN+rVV10, if one atom had filled and empty levels close together. A molecule with a small gap was tried at other total moments. Other methods began from r²SCAN+rVV10's moments, and on a slab kept an open shell's total. The lowest state is given, and that search can miss a lower one. The values in HSE06-D3(BJ), rev-vdW-DF2 and RPBE are such single points on r²SCAN+rVV10's structures, and not those methods' own minima or saddles. RPBE has no dispersion term, so can put a state that dispersion binds, as it does a large adsorbed molecule, far too high. Short launches in RPBE start each run, seed its spins, and print the charges of r²SCAN+rVV10's orbitals, which they then hold still. Their energies and forces, of which VASP can warn, aren't used. HSE06's exact exchange is on VASP's coarser grid (PRECFOCK = Fast), which by an estimate puts about 1% of such cases off by 0.02 to 0.05 eV, or over 10% of a small value.", "search": "Paths were searched with the potential PET-MAD (PET-MAD-S 1.6, learned from r²SCAN without spin), with D3(BJ) added. From 1 choice of reacting atoms it relaxed 112 poses with the bonds half made, tried to climb from 16 of them to saddles, and drove the bonds from 10 other starts, and found 25 paths, repeats included. 5 of the lowest paths were then tried in DFT. The record gives one that runs downhill from the gas if there is one, and otherwise the lowest, preferring those without side reactions. Each saddle has a negative curvature in DFT, and was followed down on both sides. A lower path, or another reaction altogether, may exist. Any barrier between the gas and the path's start wasn't searched for in DFT. Beside those counts, a second search from 35 new starts, with another learned potential, offered DFT one further path. The path that is given came from it. The lowest product was also sought by a second search, from new starts.", "clusters": "A value “on a cluster” is the slab's in HSE06-D3(BJ), plus the named method's less HSE06-D3(BJ)'s on H11Cl3OSi5, which is cut from each structure around the reacting atoms, with H on its 9 cut bonds. A gas is its own cluster. Those runs are PySCF's, all-electron and scalar-relativistic (X2C), with density fitting and no counterpoise correction. The functionals are in x2c-TZVPPall with added diffuse functions, and the VV10 and rVV10 terms are evaluated on densities that were converged without them. CCSD(T) is on restricted Hartree–Fock orbitals in x2c-TZVPPall, with a frozen core, and without the empty natural orbitals that MP2 and HSE06 hardly fill. MP2 adds those orbitals and the step to x2c-QZVPPall with diffuse functions, without extrapolating. Whatever the cluster leaves out, such as most of a molecule's binding by dispersion, stays the hybrid's. As a test of the cut, the change from r²SCAN+rVV10 to HSE06-D3(BJ) in the barrier differs by 0.00 eV between cluster and slab, or 0% of that value. In six steps of deposition, ωB97M-V's values on a cluster lay a mean 0.07 eV (6%) from its values on the whole slab in our DFT code, mostly binding more, and 0.19 eV (25%) for one adsorption.", "zero_point_terms": "They are harmonic, from the vibrations of 11 atoms at and around the reacting bonds, with all the others held. DFT's are from central differences of 0.03 Å, which soften the turning of an X–H, so that a free H₂'s or HF's reads up to about 200i cm⁻¹. "}, "known_errors": ["Where 17 saddles from the same search were set against experiments, mostly for small molecules on silicon and metals, r²SCAN+rVV10's energy from the gas was off by 0.38 eV on average (70% of their mean size), and too low in 16. Against seven measured activation energies of eliminations from silanes, halodisilanes and germanes in the gas, r²SCAN+rVV10 with zero-point terms was off by 0.18 eV on average (8%), and missed our mark on the changes between like reactions (0.28 eV off, or about 100% of their mean size). On those molecules ωB97M-V (7%) and CCSD(T) (5%) met our marks. The highest step of one atom's removal didn't predict the measured activation energies of eight whole etches of Si and SiO₂, and missed our mark. Three of those, all by halogens or their atoms, had a stage for which no path to a stable product was found, and the other five were off by 0.8 eV on average (about 80%). These checks, and any counts of repeated searches, are from calculations in our DFT code, another code. The quickest 26 of 28 steps that were searched afresh in both codes had the same sort of outcome, though in one a search found only a part of the path. Their r²SCAN+rVV10 barriers and other energies differed by a mean 0.018 eV (under 2%), and by at most 0.05 eV but for two reaction energies (0.13 and 0.28 eV), whose searches probably found different products. The other 2 weren't compared.", "In a random 44 steps with a whole barrier, a harder search from another seed moved that by a mean 0.04 eV (3%), and lowered no highest saddle by over 0.05 eV, but in two it found only a barrier 0.3 or 0.5 eV (5 or 48%) higher. Of eight with a partial or stray path, it lowered one by 1.05 eV (75% of those barriers' mean). Of 11 with no barrier, it gave a saddle in one. ", "Energies are electronic ones, extrapolated to no smearing, with no zero-point, thermal or entropy terms and no spin–orbit coupling. They hold for this slab and coverage, and the slab's size wasn't varied for this case."], "reacting_bonds": {"mechanism_searched": "The reacting Si atom gains OH, and the Si atom from which it parts gains H.", "site_and_mechanism": "directly", "bonds_to_form": ["Si72–O76", "Si46–H77"], "bonds_to_break": ["O76–H77", "Si72–Si46"]}, "outcome": "One saddle was found on the path.", "values": [{"quantity": "barrier", "definition": "The energy of the saddle less that of the path's start.", "eV": {"r²SCAN+rVV10": 1.76, "CCSD(T) on a cluster": 2.03, "HSE06-D3(BJ)": 1.87, "rev-vdW-DF2": 1.75, "RPBE": 1.74, "ωB97M-V on a cluster": 1.92}, "agreement": "The slab's 3 methods with dispersion span 0.12 eV, or 7% of r²SCAN+rVV10's value.", "zero_point_term_to_add_eV": {"r²SCAN+rVV10": -0.06}}, {"quantity": "saddle's energy from the gas", "definition": "The energy of the saddle less that of the reactants apart. It's negative where the saddle lies below the gas's level.", "eV": {"r²SCAN+rVV10": 1.55, "CCSD(T) on a cluster": 1.87, "HSE06-D3(BJ)": 1.68, "rev-vdW-DF2": 1.56, "RPBE": 1.81, "ωB97M-V on a cluster": 1.74}, "agreement": "The slab's 3 methods with dispersion agree on the sign, and span 0.13 eV, or 8% of r²SCAN+rVV10's value. RPBE, without dispersion, has the same sign as r²SCAN+rVV10.", "zero_point_term_to_add_eV": {"r²SCAN+rVV10": -0.03}}, {"quantity": "reverse barrier", "definition": "The energy of the saddle less that of the path's end.", "eV": {"r²SCAN+rVV10": 2.5, "CCSD(T) on a cluster": 2.74, "HSE06-D3(BJ)": 2.37, "rev-vdW-DF2": 2.33, "RPBE": 2.73, "ωB97M-V on a cluster": 2.66}, "agreement": "The slab's 3 methods with dispersion span 0.17 eV, or 7% of r²SCAN+rVV10's value.", "zero_point_term_to_add_eV": {"r²SCAN+rVV10": -0.02}}, {"quantity": "largest rise", "definition": "Each method's own largest rise from one state to a later one, between the reactants and the products, among the states that it calculated. In r²SCAN+rVV10 it's from the path's start to the saddle.", "eV": {"r²SCAN+rVV10": 1.76, "CCSD(T) on a cluster": 2.03, "HSE06-D3(BJ)": 1.87, "rev-vdW-DF2": 1.75, "RPBE": 1.81, "ωB97M-V on a cluster": 1.92}, "agreement": "The slab's 3 methods with dispersion span 0.12 eV, or 7% of r²SCAN+rVV10's value.", "zero_point_term_to_add_eV": {"r²SCAN+rVV10": -0.06}}, {"quantity": "adsorption energy", "definition": "The energy of the path's start less that of the reactants apart. It's negative where the gas binds, before it reacts. Only places near the reacting sites were searched.", "eV": {"r²SCAN+rVV10": -0.21, "CCSD(T) on a cluster": -0.16, "HSE06-D3(BJ)": -0.19, "rev-vdW-DF2": -0.19, "RPBE": 0.07, "ωB97M-V on a cluster": -0.18}, "agreement": "The slab's 3 methods with dispersion agree on the sign, and span 0.02 eV, or 10% of r²SCAN+rVV10's value. RPBE, without dispersion, has the opposite sign to r²SCAN+rVV10.", "zero_point_term_to_add_eV": {"r²SCAN+rVV10": 0.03}}, {"quantity": "reaction energy", "definition": "The energy of the products apart less that of the reactants apart. It's negative where the step releases energy. The surface after was relaxed from this path's end, and may not be in its lowest form.", "eV": {"r²SCAN+rVV10": -0.67, "CCSD(T) on a cluster": -0.53, "HSE06-D3(BJ)": -0.29, "rev-vdW-DF2": -0.45, "RPBE": -1.05, "ωB97M-V on a cluster": -0.55}, "agreement": "The slab's 3 methods with dispersion agree on the sign, and span 0.38 eV, or 57% of r²SCAN+rVV10's value. RPBE, without dispersion, has the same sign as r²SCAN+rVV10.", "zero_point_term_to_add_eV": {"r²SCAN+rVV10": -0.02}}, {"quantity": "reaction energy before anything leaves", "definition": "The energy of the path's end less that of the reactants apart.", "eV": {"r²SCAN+rVV10": -0.96, "CCSD(T) on a cluster": -0.87, "HSE06-D3(BJ)": -0.69, "rev-vdW-DF2": -0.77, "RPBE": -0.92, "ωB97M-V on a cluster": -0.92}, "agreement": "The slab's 3 methods with dispersion agree on the sign, and span 0.27 eV, or 28% of r²SCAN+rVV10's value. RPBE, without dispersion, has the same sign as r²SCAN+rVV10.", "zero_point_term_to_add_eV": {"r²SCAN+rVV10": -0.01}}, {"quantity": "desorption energy of what leaves", "definition": "The energy of the products apart less that of the path's end. It includes the surface's relaxation afterwards, and no barrier to it was searched for.", "eV": {"r²SCAN+rVV10": 0.29, "CCSD(T) on a cluster": 0.35, "HSE06-D3(BJ)": 0.4, "rev-vdW-DF2": 0.31, "RPBE": -0.13, "ωB97M-V on a cluster": 0.36}, "agreement": "The slab's 3 methods with dispersion agree on the sign, and span 0.11 eV, or 38% of r²SCAN+rVV10's value. RPBE, without dispersion, has the opposite sign to r²SCAN+rVV10.", "zero_point_term_to_add_eV": {"r²SCAN+rVV10": -0.01}}], "rate_constants": {"about": "log₁₀ of rates in s⁻¹ over one saddle at one site, by harmonic transition-state theory. Each takes its method's energies, and r²SCAN+rVV10's quantum vibrations of the atoms that the zero-point terms cover, with those under 50 cm⁻¹ raised to that. The spread is that of the methods with dispersion. It isn't the whole error, since tunnelling, other paths, anharmonic motion and the other atoms' entropy are left out. None is given where a barrier is too low for the theory, or from a molecule that the method binds by under 3kT. They haven't been checked against measurements, and aren't rates of growth or etching.", "tables": [{"of": "From the gas over the saddle. It's for a free site and an ideal gas at 1 Torr, and holds while adsorbed molecules mostly desorb again. None is given where they would mostly fill the site.", "rates": [{"celsius": 25, "log10_per_second": {"r²SCAN+rVV10": -23.1, "CCSD(T) on a cluster": -28.6, "HSE06-D3(BJ)": -25.4, "rev-vdW-DF2": -23.4, "RPBE": -27.6, "ωB97M-V on a cluster": -26.4}, "spread_in_decades": 5.5}, {"celsius": 250, "log10_per_second": {"r²SCAN+rVV10": -12.2, "CCSD(T) on a cluster": -15.3, "HSE06-D3(BJ)": -13.5, "rev-vdW-DF2": -12.3, "RPBE": -14.7, "ωB97M-V on a cluster": -14.1}, "spread_in_decades": 3.1}, {"celsius": 600, "log10_per_second": {"r²SCAN+rVV10": -6.2, "CCSD(T) on a cluster": -8.1, "HSE06-D3(BJ)": -7.0, "rev-vdW-DF2": -6.3, "RPBE": -7.8, "ωB97M-V on a cluster": -7.4}, "spread_in_decades": 1.9}]}, {"of": "From the path's start over the saddle. The molecule can desorb instead, so this doesn't rank gases by how readily they react.", "rates": [{"celsius": 25, "log10_per_second": {"r²SCAN+rVV10": -18.0, "CCSD(T) on a cluster": -22.5, "HSE06-D3(BJ)": -19.8, "rev-vdW-DF2": -17.8, "RPBE": null, "ωB97M-V on a cluster": -20.7}, "spread_in_decades": 4.7}, {"celsius": 250, "log10_per_second": {"r²SCAN+rVV10": -6.0, "CCSD(T) on a cluster": null, "HSE06-D3(BJ)": -7.0, "rev-vdW-DF2": -5.9, "RPBE": null, "ωB97M-V on a cluster": -7.5}}]}, {"of": "Backwards from the path's end over the saddle. The molecule can desorb instead, so this doesn't rank gases by how readily they react.", "rates": [{"celsius": 25, "log10_per_second": {"r²SCAN+rVV10": -29.8, "CCSD(T) on a cluster": -33.8, "HSE06-D3(BJ)": -27.5, "rev-vdW-DF2": -26.8, "RPBE": null, "ωB97M-V on a cluster": -32.4}, "spread_in_decades": 7.0}, {"celsius": 250, "log10_per_second": {"r²SCAN+rVV10": -11.7, "CCSD(T) on a cluster": -14.0, "HSE06-D3(BJ)": -10.4, "rev-vdW-DF2": -10.0, "RPBE": null, "ωB97M-V on a cluster": -13.2}, "spread_in_decades": 4.0}, {"celsius": 600, "log10_per_second": {"r²SCAN+rVV10": -2.1, "CCSD(T) on a cluster": -3.5, "HSE06-D3(BJ)": -1.3, "rev-vdW-DF2": -1.1, "RPBE": null, "ωB97M-V on a cluster": -3.0}, "spread_in_decades": 2.4}]}]}, "notes": ["A separate search over sites and conformers found no product of this equation alone that lies more than 0.05 eV below this path's."], "states": {"about": "All of these are r²SCAN+rVV10's, unless a key names another method. An atom's number is its place in the cell, and a bonded neighbour is any atom within about 1.3 times the sum of the covalent radii, which at a saddle can be a mere contact. Energies count from the surface before the step, with any arriving gas far away. An imaginary wavenumber is from DFT's curvature along a direction that the optimiser's model gave, so its size is roughly a lower limit. Stiff vibrations are the harmonic ones above 1300 cm⁻¹, of the atoms around the reacting bonds alone. A slab's gap and edges are those of the whole thin slab at its k-points, surface states and underside included, so they aren't the material's own. Those points omit Γ, so they can overstate even the slab's gap, and serve only to compare states. Where a molecule has no bound empty level, its LUMO is a state of its box. The dipole is the whole cell's, and is positive where its positive end is on top. Bader's charges are left out where their basins were doubtful, and on a slab with covalent bonds between like atoms, where their signs can mislead. Hirshfeld's are on another scale, and are usually several times smaller. ", "in_order": [{"state": "the surface before the step", "is": "a minimum", "lengths_Å": {"Si72–Si46": 2.34}, "bonded_neighbours_Å": {"Si46": "Si72 2.34, Si43 2.35, Si37 2.35, Si45 2.35", "Si72": "Cl75 2.05, Cl74 2.05, Cl73 2.05, Si46 2.34"}, "hirshfeld_charges_e": {"Si46": -0.01, "Si72": 0.27}, "gap_eV": {"r²SCAN+rVV10": 1.43, "HSE06-D3(BJ)": 1.86}, "band_edges_from_the_vacuum_eV": {"r²SCAN+rVV10": {"highest_filled": -5.36, "lowest_empty": -3.93}, "HSE06-D3(BJ)": {"highest_filled": -5.62, "lowest_empty": -3.76}}, "dipole_e_Å": -0.19}, {"state": "the arriving gas", "is": "a molecule of H₂O", "lengths_Å": {"O76–H77": 0.96}, "stiff_vibrations_per_cm": [1629, 3778, 3882], "bonded_neighbours_Å": {"O76": "H77 0.96, H78 0.96", "H77": "O76 0.96"}, "hirshfeld_charges_e": {"O76": -0.31, "H77": 0.15}, "homo_lumo_gap_eV": {"r²SCAN+rVV10": 7.19, "HSE06-D3(BJ)": 7.95}}, {"state": "the path's start", "is": "a minimum", "energy_eV": -0.21, "lengths_Å": {"Si72–O76": 4.29, "Si46–H77": 5.34, "O76–H77": 0.96, "Si72–Si46": 2.34}, "stiff_vibrations_per_cm": [1625, 3742, 3843], "bonded_neighbours_Å": {"Si46": "Si72 2.34, Si37 2.35, Si45 2.35, Si43 2.35", "Si72": "Cl73 2.04, Cl75 2.05, Cl74 2.06, Si46 2.34", "O76": "H77 0.96, H78 0.96", "H77": "O76 0.96"}, "hirshfeld_charges_e": {"Si46": -0.01, "Si72": 0.27, "O76": -0.28, "H77": 0.14}, "gap_eV": {"r²SCAN+rVV10": 1.43, "HSE06-D3(BJ)": 1.86}, "dipole_e_Å": -0.1}, {"state": "the saddle", "is": "a saddle", "energy_eV": 1.55, "lengths_Å": {"Si72–O76": 1.76, "Si46–H77": 2.03, "O76–H77": 1.07, "Si72–Si46": 3.1}, "angles_deg": {"H77–O76–Si72": 100, "Si46–Si72–O76": 69, "O76–H77–Si46": 145, "Si72–Si46–H77": 45}, "imaginary_wavenumber_per_cm": 445, "stiff_vibrations_per_cm": [2134, 3539], "bonded_neighbours_Å": {"Si46": "Si45 2.36, Si43 2.36, Si37 2.38", "Si72": "O76 1.76, Cl73 2.02, Cl75 2.03, Cl74 2.08", "O76": "H78 0.98, H77 1.07, Si72 1.76", "H77": "O76 1.07"}, "hirshfeld_charges_e": {"Si46": -0.07, "Si72": 0.38, "O76": -0.13, "H77": 0.09}, "gap_eV": {"r²SCAN+rVV10": 1.42, "HSE06-D3(BJ)": 1.84}, "dipole_e_Å": 0.15}, {"state": "the path's end", "is": "a minimum", "energy_eV": -0.96, "lengths_Å": {"Si72–O76": 1.61, "Si46–H77": 1.49, "O76–H77": 2.88, "Si72–Si46": 4.44}, "stiff_vibrations_per_cm": [2197, 3735], "bonded_neighbours_Å": {"Si46": "H77 1.49, Si45 2.34, Si43 2.34, Si37 2.35", "Si72": "O76 1.61, Cl73 2.02, Cl74 2.03, Cl75 2.03", "O76": "H78 0.97, Si72 1.61", "H77": "Si46 1.49"}, "hirshfeld_charges_e": {"Si46": 0.06, "Si72": 0.41, "O76": -0.28, "H77": -0.08}, "gap_eV": {"r²SCAN+rVV10": 1.43, "HSE06-D3(BJ)": 1.85}, "dipole_e_Å": -0.18}, {"state": "the surface after the step", "is": "a minimum", "lengths_Å": {"Si46–H77": 1.49}, "stiff_vibrations_per_cm": [2145], "bonded_neighbours_Å": {"Si46": "H77 1.49, Si45 2.34, Si43 2.35, Si37 2.35", "H77": "Si46 1.49"}, "hirshfeld_charges_e": {"Si46": 0.06, "H77": -0.07}, "gap_eV": {"r²SCAN+rVV10": 1.43, "HSE06-D3(BJ)": 1.85}, "band_edges_from_the_vacuum_eV": {"r²SCAN+rVV10": {"highest_filled": -5.05, "lowest_empty": -3.62}, "HSE06-D3(BJ)": {"highest_filled": -5.29, "lowest_empty": -3.43}}, "dipole_e_Å": 0.0}, {"state": "the leaving gas", "is": "a molecule of SiHOCl₃", "lengths_Å": {"Si72–O76": 1.62}, "stiff_vibrations_per_cm": [3835], "bonded_neighbours_Å": {"Si72": "O76 1.62, Cl73 2.02, Cl75 2.03, Cl74 2.03", "O76": "H78 0.96, Si72 1.62"}, "hirshfeld_charges_e": {"Si72": 0.4, "O76": -0.29}, "homo_lumo_gap_eV": {"r²SCAN+rVV10": 7.4, "HSE06-D3(BJ)": 7.98}}]}, "structures": {"about": "Positions in Å of the reacting groups and the atoms that hold them, with the vacuum along +z. The minima and saddles are r²SCAN+rVV10's. The slab is periodic in its plane, so two bonded atoms may be printed a cell apart.", "the path's start": "Si37 5.79 5.56 13.81; Si43 1.91 5.56 13.79; Si45 3.84 2.20 13.79; Si46 3.84 4.44 14.53; Si72 3.84 4.45 16.87; Cl73 2.22 3.48 17.66; Cl74 5.51 3.53 17.66; Cl75 3.83 6.35 17.65; O76 7.55 6.49 17.54; H77 6.96 7.15 17.91; H78 7.09 5.66 17.71", "the saddle": "Si37 5.71 5.51 13.75; Si43 1.95 5.53 13.82; Si45 3.85 2.25 13.82; Si46 3.83 4.43 14.72; Si72 3.83 4.44 17.82; Cl73 3.85 2.42 17.77; Cl74 4.37 4.83 19.79; Cl75 2.03 5.37 17.71; O76 5.24 5.27 17.19; H77 5.01 5.25 16.15; H78 5.64 6.05 17.62", "the path's end": "Si37 5.77 5.54 13.78; Si43 1.92 5.55 13.76; Si45 3.85 2.21 13.76; Si46 3.84 4.43 14.51; Si72 4.70 5.09 18.82; Cl73 4.51 3.08 18.66; Cl74 5.27 5.54 20.71; Cl75 2.90 5.98 18.46; O76 5.80 5.56 17.74; H77 3.81 4.41 16.00; H78 5.72 6.42 17.32"}, "run_times": ["relaxations with the learned potential PET-MAD and D3(BJ) (75 atoms): 35 s on 8 vCPUs (AMD EPYC).", "search for the step's paths with the learned potential PET-MAD and D3(BJ) (78 atoms): 2,152 s on 16 vCPUs (AMD EPYC).", "starts for a second search with the learned potential PET-MAD and D3(BJ) (78 atoms): 141 s on 8 vCPUs (Intel Xeon).", "searches for saddles and their ends with a learned potential, and not DFT (78 atoms): 58 s on one shared H100.", "single points on a second search's paths with the learned potential PET-MAD and D3(BJ) (78 atoms): 53 s on 4 vCPUs (AMD EPYC).", "search for the lowest product with the learned potential PET-MAD and D3(BJ) (78 atoms): 83 s on 16 vCPUs (AMD EPYC).", "first guesses at the step's saddles with the learned potential PET-MAD and D3(BJ) (78 atoms): 166 s on 16 vCPUs (AMD EPYC).", "relaxations with a learned potential, and not DFT (72 atoms): 12 s on one shared H100.", "checks of the proposed structures with the learned potential PET-MAD and D3(BJ) (78 atoms): 55 s on 8 vCPUs (AMD EPYC).", "single points of a molecule or a capped cluster in HSE06-D3(BJ), ωB97M-V, r²SCAN+rVV10, in a triple-zeta basis, in PySCF, 7 runs (3 to 20 atoms): 12 to 214 s each on 8 vCPUs (AMD EPYC).", "CCSD(T) of a molecule or a capped cluster in a triple-zeta basis, with MP2 in a quadruple-zeta one, in PySCF, 4 runs (17 to 20 atoms): 550 to 1,520 s each on 16 vCPUs (AMD EPYC, Intel Xeon).", "CCSD(T) of a molecule or a capped cluster in a triple-zeta basis, with MP2 in a quadruple-zeta one, in PySCF, 3 runs (3 to 14 atoms): 6 to 63 s each on 8 vCPUs (AMD EPYC)."]}